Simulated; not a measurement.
{"material": "amorphous SiO₂/largely crystalline HfO₂ with an oxide layer of 50% Al and 50% Ta", "family": "dipole layers between amorphous silica and largely crystalline hafnia", "design": {"dopant": "Ta", "codopant": "Al", "share": 50}, "added_cations_1e14_per_cm2": {"Al": 3.63, "Ta": 3.63}, "method": "Learned potentials made this structure. NEP89 quenched the two films, and PET-MAD relaxed them, and then, with every mass set to 25 u, melted the middle of the stack at 5000 K, held it at 3200 K for 4.5 ps, cooled it to 1400 K in 9 ps and then to 100 K, and relaxed it. r²SCAN at 500 eV (PAW, Γ point, dipole correction) then relaxed it for up to 12 steps, towards 0.12 eV/Å. Atoms tagged 0 stayed where the potentials put them, and those tagged 2 moved as one body. The undoped stacks' and crystalline oxides' values were calculated beforehand in the DFT code, with the same PAW files. A threshold shift is the vacuum step of a blank, which is the same stack with a layer of HfO₂, less this stack's.", "check_against_measurements": "This method missed its check: for six elements, differences between mean shifts were 0.32 V off, where 0.25 was allowed and predicting no change gives 0.44. That supports a large change's direction, and not its size. The other quantities are unchecked. Measured with Al alone, in other stacks: +40 mV for each 10¹⁴/cm² (Suarez-Segovia et al., IEEE Electron Device Letters), and +0.12 V for 0.56 nm of its oxide (Zheng et al., IEEE Transactions on Electron Devices, 2022).", "limits": "There is no silicon channel, gate metal or fixed charge, and the layer was put at the interface by hand. The potentials have no explicit long-range electrostatics. PET-MAD's energies favour large dipoles more than r²SCAN's do, so it probably exaggerates differences between layers. The slab's free faces can set its gap. The melt's height is fixed by an assumed volume for each oxide, which the added thickness mostly repeats.", "note": "This is one small glass. Its step scatters from glass to glass by 0.6 to 1.2 V, depending on the layer, so only the mean of many is a prediction. A state's shares are as the DFT code divides it among the atoms, and another division would give other shares.", "zero_of_the_shifts": "The blank only adds HfO₂ to HfO₂, which should shift nothing, yet its vacuum step lies 0.26 ± 0.05 V from that of the stack with no layer, for an unknown cause. So the zero of these shifts is unsure by about that much, and those from the blank were mostly more negative than the measured ones.", "threshold_shift_of_all_cells_V": {"mean": 0.101, "standard_error": 0.066, "cells": 125, "mean_from_the_stack_with_no_layer": 0.368}, "r2SCAN": {"vacuum_step_hafnia_less_silica_eV": -1.125, "slab_gap_eV": 4.355, "highest_filled_state_shares": {"Si": 0.0, "O": 0.95, "Hf": 0.04, "Al": 0.0, "Ta": 0.01}, "lowest_empty_state_shares": {"Si": 0.01, "O": 0.35, "Hf": 0.09, "Al": 0.0, "Ta": 0.55}, "threshold_shift_V": -0.141, "largest_force_left_eV_per_angstrom": 0.054, "dopants": {"Al": {"effective_coordination_number": 4.19, "oxygen_bond_angstrom": 1.775, "share_of_its_oxygens_on_Si": 0.12, "share_of_its_oxygens_on_Hf": 0.75}, "Ta": {"effective_coordination_number": 4.47, "oxygen_bond_angstrom": 1.898, "share_of_its_oxygens_on_Si": 0.29, "share_of_its_oxygens_on_Hf": 0.47}}, "Si_O_Si_bridges": 44, "oxygens_on_one_Si": 8, "O_O_bonds": 0}, "structure_from_the_learned_potentials": {"cell_angstrom": [10.5, 10.5, 29.0], "elements": "Si O Si O O O O O O Si O O Si O O O Si O O O Si O O O Si O O O O O Si O Si Si Si Si Si Si O O O O O Si Si O O O Si O O Si O Si Si O O Si O Si O O O O Si O O O O O Si O O O O Hf O O O O Hf O O Hf O Hf Hf O O O O O Hf O Hf O Hf O Hf Hf Hf O Hf O Hf O Hf O Hf O O Hf O O Hf O Hf O O O O O O Hf Hf Hf Hf O O O O Hf O O O O O O O O O Hf O O O Al O Ta O O O Al Al Ta O O O O O O Ta O O O O Ta Al O", "tags": "110101100111101110000000111110101111000111001001001010011001101110010001122221121222121211112112111212122211222112112211121112211222222211112212111111111111111111111111", "positions_angstrom": [[8.669, 6.802, 13.696], [8.632, 2.08, 12.671], [9.562, 9.841, 6.426], [9.253, 3.891, 10.81], [8.583, 8.67, 5.818], [0.167, 3.548, 13.47], [2.177, 2.349, 12.209], [3.155, 3.699, 7.981], [9.185, 4.072, 5.721], [3.243, 5.446, 11.385], [2.569, 0.771, 9.963], [1.143, 7.929, 11.476], [7.949, 7.552, 9.515], [2.905, 9.26, 7.713], [3.29, 8.812, 10.262], [5.832, 3.166, 9.982], [2.441, 9.758, 9.264], [1.441, 1.63, 7.416], [7.373, 2.01, 5.9], [2.531, 6.176, 7.431], [7.741, 3.559, 6.352], [5.068, 5.57, 7.71], [2.299, 7.861, 5.49], [6.284, 1.317, 8.172], [1.614, 1.838, 10.762], [1.454, 3.077, 9.734], [9.562, 7.729, 9.616], [4.334, 4.366, 11.854], [9.495, 9.459, 11.54], [8.574, 0.166, 7.442], [7.958, 9.138, 11.98], [7.752, 3.458, 8.007], [2.748, 8.261, 11.7], [6.988, 2.466, 9.074], [5.684, 3.601, 11.54], [9.17, 2.291, 11.14], [7.122, 0.737, 6.915], [2.515, 6.272, 5.813], [0.587, 4.054, 7.436], [3.044, 9.204, 12.942], [5.667, 2.335, 12.586], [3.366, 5.604, 9.799], [2.121, 0.061, 5.512], [1.067, 1.28, 5.847], [8.26, 5.117, 11.191], [4.037, 5.784, 5.336], [10.129, 0.573, 5.513], [0.846, 9.543, 9.491], [3.575, 5.255, 8.265], [0.416, 9.106, 6.937], [6.947, 4.507, 11.922], [7.108, 8.424, 6.516], [6.17, 0.686, 15.116], [5.492, 5.781, 6.15], [1.964, 9.177, 6.387], [7.251, 8.463, 10.677], [7.145, 10.432, 12.505], [1.657, 3.068, 8.153], [7.347, 8.009, 8.076], [1.737, 3.709, 13.049], [7.749, 5.972, 9.896], [6.373, 9.893, 6.357], [3.543, 6.882, 12.021], [1.835, 4.913, 11.96], [0.016, 8.655, 10.55], [0.985, 2.749, 5.138], [1.237, 5.369, 5.265], [8.043, 1.762, 10.092], [6.233, 7.219, 5.884], [6.572, 4.59, 5.824], [0.334, 4.105, 5.835], [0.045, 1.458, 11.003], [0.312, 1.555, 20.152], [2.334, 8.183, 22.041], [0.571, 3.249, 23.856], [4.083, 7.069, 22.328], [5.829, 5.663, 21.842], [7.554, 6.518, 20.163], [3.824, 9.592, 20.254], [7.587, 0.442, 23.793], [0.53, 7.906, 18.335], [4.079, 3.253, 23.855], [0.578, 0.44, 23.799], [4.077, 1.818, 22.33], [7.376, 8.223, 16.497], [0.583, 7.066, 22.335], [9.478, 5.434, 19.743], [7.575, 3.252, 23.852], [7.579, 1.522, 20.225], [8.946, 1.333, 18.056], [9.3, 6.756, 18.284], [0.75, 4.457, 19.34], [9.326, 4.402, 23.429], [7.685, 2.89, 14.814], [5.8, 5.452, 19.675], [2.322, 0.406, 21.844], [9.24, 0.106, 19.777], [2.542, 7.258, 14.934], [5.652, 0.066, 19.735], [2.325, 4.401, 23.43], [0.24, 2.703, 18.357], [5.827, 2.934, 22.034], [2.3, 0.482, 19.614], [4.076, 5.693, 23.796], [0.573, 1.816, 22.327], [4.089, 8.501, 23.856], [9.996, 10.482, 16.667], [0.62, 6.793, 20.163], [5.828, 4.403, 23.424], [7.583, 8.502, 23.854], [5.834, 8.186, 22.033], [7.509, 7.993, 18.458], [6.107, 1.244, 18.042], [9.326, 5.662, 21.849], [2.464, 5.589, 19.57], [4.793, 5.599, 15.806], [9.336, 9.654, 23.425], [9.337, 8.184, 22.041], [6.178, 3.682, 18.81], [4.15, 2.421, 16.479], [2.562, 7.506, 18.485], [0.588, 8.499, 23.862], [0.789, 9.549, 19.572], [4.154, 2.939, 18.547], [2.854, 5.368, 15.904], [7.578, 1.818, 22.323], [5.836, 9.651, 23.425], [8.843, 3.702, 18.936], [4.265, 6.839, 20.151], [5.83, 0.409, 21.842], [7.574, 5.694, 23.802], [7.583, 7.069, 22.329], [4.08, 0.442, 23.798], [2.324, 2.93, 22.044], [9.332, 0.409, 21.838], [2.319, 5.658, 21.846], [10.261, 3.199, 16.357], [6.225, 6.388, 17.886], [4.04, 4.374, 20.063], [4.249, 1.636, 20.208], [0.577, 5.691, 23.806], [2.334, 9.652, 23.43], [0.584, 8.817, 16.401], [9.325, 2.936, 22.036], [7.559, 6.054, 14.654], [0.848, 7.36, 15.449], [7.951, 8.186, 13.273], [4.712, 0.692, 16.486], [10.051, 7.024, 14.422], [3.734, 0.268, 18.095], [5.238, 8.008, 14.771], [7.502, 2.444, 18.697], [3.997, 8.273, 19.139], [9.542, 2.712, 14.732], [9.259, 9.258, 18.157], [3.141, 4.705, 17.81], [9.604, 0.849, 14.896], [2.491, 4.082, 14.424], [8.972, 6.02, 12.307], [3.622, 10.076, 15.499], [6.938, 1.457, 13.602], [1.102, 6.213, 16.764], [7.513, 9.483, 19.945], [0.934, 0.878, 17.508], [5.546, 8.833, 18.517], [6.24, 6.842, 15.775], [3.614, 8.635, 14.483], [2.252, 2.424, 18.842]]}, "structure_after_r2SCAN": {"cell_angstrom": [10.5, 10.5, 29.0], "elements": "Si O Si O O O O O O Si O O Si O O O Si O O O Si O O O Si O O O O O Si O Si Si Si Si Si Si O O O O O Si Si O O O Si O O Si O Si Si O O Si O Si O O O O Si O O O O O Si O O O O Hf O O O O Hf O O Hf O Hf Hf O O O O O Hf O Hf O Hf O Hf Hf Hf O Hf O Hf O Hf O Hf O O Hf O O Hf O Hf O O O O O O Hf Hf Hf Hf O O O O Hf O O O O O O O O O Hf O O O Al O Ta O O O Al Al Ta O O O O O O Ta O O O O Ta Al O", "tags": "110101100111101110000000111110101111000111001001001010011001101110010001122221121222121211112112111212122211222112112211121112211222222211112212111111111111111111111111", "positions_angstrom": [[8.83, 6.703, 13.584], [8.7, 2.002, 12.622], [9.562, 9.841, 6.426], [9.331, 3.821, 10.752], [8.583, 8.67, 5.818], [0.267, 3.42, 13.422], [2.279, 2.278, 12.138], [3.155, 3.699, 7.981], [9.185, 4.072, 5.721], [3.313, 5.414, 11.387], [2.625, 0.771, 9.891], [1.2, 7.858, 11.391], [7.999, 7.488, 9.472], [2.905, 9.26, 7.713], [3.343, 8.818, 10.247], [5.878, 3.146, 9.987], [2.484, 9.751, 9.251], [1.441, 1.63, 7.416], [7.373, 2.01, 5.9], [2.531, 6.176, 7.431], [7.741, 3.559, 6.352], [5.068, 5.57, 7.71], [2.299, 7.861, 5.49], [6.284, 1.317, 8.172], [1.66, 1.802, 10.712], [1.463, 3.071, 9.731], [9.612, 7.703, 9.528], [4.442, 4.378, 11.852], [9.56, 9.407, 11.479], [8.574, 0.166, 7.442], [8.049, 9.05, 11.964], [7.752, 3.458, 8.007], [2.788, 8.218, 11.657], [7.016, 2.446, 9.069], [5.774, 3.583, 11.544], [9.226, 2.226, 11.09], [7.122, 0.737, 6.915], [2.515, 6.272, 5.813], [0.587, 4.054, 7.436], [3.065, 9.112, 12.938], [5.742, 2.308, 12.571], [3.36, 5.583, 9.799], [2.121, 0.061, 5.512], [1.067, 1.28, 5.847], [8.349, 5.066, 11.088], [4.037, 5.784, 5.336], [10.129, 0.573, 5.513], [0.894, 9.535, 9.474], [3.575, 5.255, 8.265], [0.416, 9.106, 6.937], [7.061, 4.474, 11.88], [7.108, 8.424, 6.516], [6.286, 0.495, 15.011], [5.492, 5.781, 6.15], [1.964, 9.177, 6.387], [7.323, 8.319, 10.704], [7.215, 10.35, 12.427], [1.657, 3.068, 8.153], [7.347, 8.009, 8.076], [1.832, 3.599, 13.013], [7.829, 5.89, 9.778], [6.373, 9.893, 6.357], [3.623, 6.862, 11.981], [1.929, 4.864, 12.0], [0.066, 8.6, 10.487], [0.985, 2.749, 5.138], [1.237, 5.369, 5.265], [8.09, 1.712, 10.046], [6.233, 7.219, 5.884], [6.572, 4.59, 5.824], [0.334, 4.105, 5.835], [0.103, 1.397, 10.956], [0.428, 1.204, 20.049], [2.458, 7.809, 21.925], [0.695, 2.875, 23.74], [4.207, 6.695, 22.212], [5.952, 5.288, 21.726], [7.679, 6.169, 20.049], [3.943, 9.254, 20.13], [7.711, 0.068, 23.677], [0.645, 7.574, 18.187], [4.203, 2.879, 23.739], [0.701, 0.066, 23.683], [4.201, 1.444, 22.214], [7.476, 7.969, 16.388], [0.707, 6.692, 22.219], [9.598, 5.109, 19.629], [7.699, 2.878, 23.736], [7.695, 1.17, 20.104], [9.071, 1.01, 17.939], [9.418, 6.426, 18.164], [0.873, 4.145, 19.211], [9.449, 4.028, 23.314], [7.823, 2.67, 14.827], [5.928, 5.122, 19.547], [2.445, 0.032, 21.729], [9.376, -0.242, 19.655], [2.725, 7.011, 14.844], [5.785, -0.277, 19.625], [2.449, 4.027, 23.314], [0.364, 2.383, 18.278], [5.951, 2.56, 21.919], [2.417, 0.132, 19.506], [4.199, 5.319, 23.68], [0.697, 1.442, 22.212], [4.213, 8.127, 23.74], [10.131, 10.197, 16.535], [0.73, 6.461, 20.044], [5.952, 4.029, 23.308], [7.706, 8.128, 23.738], [5.957, 7.812, 21.917], [7.646, 7.667, 18.339], [6.274, 0.881, 17.922], [9.45, 5.288, 21.733], [2.58, 5.273, 19.477], [4.941, 5.349, 15.678], [9.46, 9.28, 23.309], [9.46, 7.81, 21.925], [6.297, 3.334, 18.708], [4.266, 2.138, 16.407], [2.687, 7.175, 18.39], [0.712, 8.124, 23.746], [0.908, 9.212, 19.457], [4.25, 2.621, 18.476], [3.01, 5.128, 15.844], [7.702, 1.444, 22.208], [5.96, 9.277, 23.309], [8.965, 3.362, 18.864], [4.402, 6.502, 20.034], [5.954, 0.035, 21.726], [7.698, 5.32, 23.686], [7.707, 6.695, 22.213], [4.204, 0.068, 23.682], [2.448, 2.556, 21.928], [9.455, 0.034, 21.722], [2.443, 5.284, 21.73], [10.415, 2.958, 16.301], [6.384, 6.058, 17.751], [4.162, 4.051, 19.963], [4.39, 1.294, 20.103], [0.701, 5.317, 23.69], [2.458, 9.277, 23.314], [0.743, 8.557, 16.285], [9.449, 2.562, 21.92], [7.738, 5.871, 14.49], [1.029, 7.128, 15.318], [8.143, 8.143, 13.292], [4.866, 0.42, 16.41], [10.24, 6.83, 14.274], [3.872, -0.025, 18.003], [5.396, 7.744, 14.591], [7.629, 2.106, 18.586], [4.126, 7.933, 19.031], [9.683, 2.508, 14.678], [9.397, 8.934, 18.016], [3.269, 4.412, 17.718], [9.813, 0.652, 14.784], [2.624, 3.856, 14.385], [9.079, 6.039, 12.126], [3.799, 9.781, 15.433], [7.01, 1.365, 13.54], [1.225, 5.979, 16.637], [7.654, 9.13, 19.832], [1.054, 0.564, 17.416], [5.67, 8.494, 18.414], [6.384, 6.592, 15.623], [3.764, 8.394, 14.37], [2.365, 2.1, 18.78]]}, "run_times": ["melt and quench of 2 cells with the learned potential PET-MAD, 64 runs (168 atoms): 2,241 to 5,120 s each on 4 vCPUs (AMD EPYC, Intel Xeon).", "r²SCAN relaxation, 128 runs (168 atoms): 85 to 1,260 s each on 16 vCPUs (AMD EPYC, Intel Xeon).", "HSE06 single point, 3 runs (168 atoms): 426 to 1,190 s each on 16 vCPUs (AMD EPYC, Intel Xeon)."]}